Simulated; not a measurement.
{"formula": "Gd5CuBi3", "space_group": "P6_3/mcm", "property": "relaxed structure and formation energy", "method": {"name": "r²SCAN+rVV10", "program": "our DFT code", "known_error": "On compounds with a large volume per atom in our tests, it missed measured formation enthalpies by 0.06 eV per atom and volumes by 1.7% on average. Its competing phases and elements may have used any of our builds. Put on one zero, their energies agreed within 0.13 meV per atom in nine of ten, but about one magnetic run in fifty ended in another state."}, "notes": ["A learned potential took the relaxation's first steps, and DFT finished it. No distortion of lower symmetry was looked for, except any that an order of spins or orbitals brings, so the crystal may be unstable against one.", "The values with spin–orbit coupling rest on a further run, with no atom moved and the spins started along c. All the others leave it out. In our tests on six compounds, our DFT code and VASP differed by 0.01 eV per atom on average in the coupling's effect on the formation energy.", "The hull is built from a list of measured and predicted phases of these elements, in the same method. Most of those were relaxed by a learned potential and then loosely by DFT, which in a few left the potential's cell as it was.", "In our tests the cohesive energies of 22 transition metals missed by 0.4 eV per atom on average, and a compound carries its elements' errors in proportion.", "Without spin–orbit coupling, which lowers free atoms of Tl, Pb, Bi and Po, the cohesive energy is too high.", "The states at the Fermi level are averaged over about 0.1 eV.", "A label such as Gd1 counts that element's sites, in the structure's order.", "The formation energy is relative to ferromagnetic hcp Gd, fcc Cu and rhombohedral Bi."], "caution": "Some of these results are doubtful; see the notes after them.", "structure": {"cell": {"a": 9.345, "c": 6.464}, "sites": [["Gd", "4d", "1/3", "2/3", 0], ["Gd", "6g", 0.2567, 0, 0.25], ["Cu", "2b", 0, 0, 0], ["Bi", "6g", 0.6138, 0, 0.25]], "relaxed_in": "r²SCAN+rVV10", "before_relaxation": {"source": "a calculated one from the Materials Project", "space_group": "P6_3/mcm", "cell": {"a": 9.406, "c": 6.488}, "sites": [["Gd", "4d", "1/3", "2/3", 0], ["Gd", "6g", 0.2509, 0, 0.25], ["Cu", "2b", 0, 0, 0], ["Bi", "6g", 0.6121, 0, 0.25]]}}, "values": {"formation_energy_eV_per_atom": -0.838, "energy_above_hull_meV_per_atom": 0, "cohesive_energy_eV_per_atom": 4.53, "band_gap_eV": 0.0, "states_at_fermi_level_per_eV_per_atom": 0.36, "unenhanced_sommerfeld_coefficient_mJ_per_K2_per_mol_of_atoms": 0.85, "density_g_per_cm3": 10.03, "volume_Å3_per_atom": 27.16, "magnetic_order": "ferromagnetic", "kind_of_order_is_decided_in_this_method": true, "net_moment_μB_per_formula_unit": 39.8, "formation_energy_with_spin_orbit_eV_per_atom": -0.821, "band_gap_with_spin_orbit_eV": 0.0, "states_at_fermi_level_with_spin_orbit_per_eV_per_atom": 0.36, "dimensions_of_bonding": 3, "is_polar": false, "nearest_neighbours_Å": {"Gd–Cu": 2.89, "Gd–Bi": 3.18, "Gd–Gd": 3.23}, "neighbours": {"Gd1": "8 Gd (2 at 3.23 and 6 at 3.88 Å) and 6 Bi at 3.32 Å", "Gd2": "2 Cu at 2.89 Å (68° apart), 5 Bi (2 at 3.18, 1 at 3.34 and 2 at 3.45 Å) and 4 Gd at 3.88 Å", "Cu": "6 Gd at 2.89 Å and 2 Cu at 3.23 Å", "Bi": "9 Gd at 3.18 to 3.45 Å"}, "shortest_distances_of_other_pairs_Å": {"Bi–Bi": 3.87, "Cu–Bi": 3.95}, "lowest_mixture_of_other_formulas": [{"formula": "Gd4Bi3", "space_group": "I-43d", "share_of_atoms": 0.583, "formation_energy_eV_per_atom": -1.013, "structure_is_by_analogy": true}, {"formula": "Gd2Bi", "space_group": "I4/mmm", "share_of_atoms": 0.25, "formation_energy_eV_per_atom": -0.832, "structure_is_by_analogy": true}, {"formula": "GdCu2", "space_group": "Imma", "share_of_atoms": 0.167, "formation_energy_eV_per_atom": -0.197, "structure_is_from": "the Materials Project"}], "energy_above_that_mixture_meV_per_atom": -6}, "notes_on_the_results": {"notes": ["Another structure of this formula, one from the Materials Project in space group P-62m, is level with the crystal, and has nearly the same volume.", "r²SCAN+rVV10 can choose the wrong magnetic order in a metal."]}, "run_times": {"relaxation_and_ground_state": ["Our DFT code, r²SCAN+rVV10 single point (18 atoms, 36 k-points, spin-polarised): 47 s on 4 vCPUs (AMD EPYC).", "Our DFT code, r²SCAN+rVV10 single point, 14 runs (spin-polarised): from 17 s (18 atoms, 150 k-points, light settings) to 3.4 min (36 atoms, 108 k-points, light settings) on 16 vCPUs (AMD EPYC), summing to 13 min.", "Our DFT code, r²SCAN+rVV10 relaxation, 2 runs (18 atoms, 96 k-points, spin-polarised): 39 s (5 steps) and 1.7 min (4 steps) on 16 vCPUs (AMD EPYC).", "Our DFT code, r²SCAN+rVV10 single point with band energies (18 atoms, 216 k-points, bands at 68 k-points, spin-polarised): 86 s on 16 vCPUs (AMD EPYC).", "Our DFT code, r²SCAN+rVV10 single point with density of states (18 atoms, 45 k-points, 360-point k-mesh for the density of states, spin-polarised): 35 s on 16 vCPUs (AMD EPYC).", "Our DFT code, r²SCAN+rVV10+SOC single point with density of states (18 atoms, 45 k-points, 360-point k-mesh for the density of states): 1.7 min on 16 vCPUs (AMD EPYC).", "Together these used 5.1 vCPU-hours."]}}